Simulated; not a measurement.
{"property": "how strain changes a point defect's energies", "host": "bcc Mo", "formula": "Mo", "defect": "Rh on a site of Mo", "symbol": "Rh_Mo", "method": "Plane-wave PAW DFT, in a supercell of 128 sites with 6×6×6 k-points, Methfessel–Paxton smearing of 0.2 eV and the defect's own symmetry, at 0 K and without vibrations, dispersion or spin–orbit coupling. It started on that site and was rattled and relaxed, and no other site was searched. PBEsol relaxed the atoms to 0.005 eV/Å without strain, and to 0.01 at each strain of the series. r²SCAN and RPBE each moved the atoms again, without strain. Each method has its own lattice and elastic constants, and its cutoff's middle is 390 eV in PBEsol, 450 eV in r²SCAN and 390 eV in RPBE. Each relaxed cell was searched for lower electronic states of that symmetry. A strained one starts from the unstrained structure and magnetic order, so another form may come lower under strain. Dipoles come from the stress less the perfect supercell's, averaged over the defect's own symmetry.", "known_error": "On about 4×4×4 k-points the main method (PBEsol, or RPBE in Fe, Co and Ni) missed 63 measured volumes of solutes and vacancies in elemental metals by just over 25% of their mean size on average, with every clear sign right, which narrowly fails a mark that was set beforehand. It was worst in iron and for both vacancies that were checked, whose contractions came out about twice the measured ones. No compound was checked. The series' departures from straight lines depend on the k-mesh, and are unsure.", "definitions": "Strain and stress are positive in tension. The conventional cell's a lies along x and its b in the plane of x and y, and tensors are listed as xx, yy, zz, yz, xz and xy. The elastic dipole is minus the formation energy's slope in the strain, with the atoms' chemical potentials fixed. The relaxation volume is that energy's slope in the pressure, where 1 Å³ is 6.24 meV/GPa. It's the crystal's change of volume at a fixed number of sites. An atom's listed neighbours are only its nearest, and may leave out bonds that are over about a tenth longer. Under biaxial strain the crystal is a film on the named plane with a free face, and under uniaxial stress a bar along the named direction with free sides, both by linear elasticity.", "notes": [], "host_crystal": {"space_group": "Im-3m", "a_b_c_Å": {"PBEsol": [3.13, 3.13, 3.13], "r²SCAN": [3.151, 3.151, 3.151], "RPBE": [3.175, 3.175, 3.175]}, "volume_per_atom_Å3": {"PBEsol": 15.33, "r²SCAN": 15.64, "RPBE": 16.0}, "bulk_modulus_GPa": {"PBEsol": 280, "r²SCAN": 272, "RPBE": 249}, "elastic_constants_in_PBEsol_GPa": {"C11": 498, "C12": 171, "C44": 106}}, "structure_in_PBEsol": {"point_group_within_0.04_Å": "m-3m", "in_words": "One Rh has 8 Mo at 2.75 Å, and lies on a site of Mo, which in the perfect crystal has 8 neighbours at a mean 2.71 Å.", "nearest_atoms_Å": ["Rh 0.00 0.00 0.00", "Mo 1.59 1.59 -1.59", "Mo -1.59 -1.59 1.59", "Mo -1.59 -1.59 -1.59", "Mo -1.59 1.59 -1.59", "Mo 1.59 1.59 1.59", "Mo 1.59 -1.59 -1.59", "Mo 1.59 -1.59 1.59", "Mo -1.59 1.59 1.59"]}, "Bader_charges_and_volumes_in_PBEsol": "Rh -0.87 e and 16.9 Å³", "elastic_dipole_eV": {"PBEsol": [-2.8, -2.8, -2.8, 0.0, 0.0, 0.0], "r²SCAN": [-3.0, -3.0, -3.0, 0.0, 0.0, 0.0], "RPBE": [-2.2, -2.2, -2.2, 0.0, 0.0, 0.0]}, "relaxation_volume_Å3": {"PBEsol": -1.6, "r²SCAN": -1.8, "RPBE": -1.4}, "slopes_of_the_formation_energy": {"meV_per_%_of_biaxial_strain": {"(1 1 0)": {"PBEsol": 31, "r²SCAN": 33, "RPBE": 24}}, "meV_per_%_of_strain_under_uniaxial_stress": {"[1 0 0]": {"PBEsol": 14, "r²SCAN": 15, "RPBE": 11}}}, "agreement_of_the_methods": "Each of the defect's volumes and slopes has 3 methods. Of the 3 that aren't close to zero, they agree on every sign, and their range is a median 28% of the largest size.", "series_in_PBEsol": {"hydrostatic_pressure": {"volume_change_%": [-1.5, 0.0, 1.5], "pressure_GPa": [4.34, 0.0, -4.06], "defect": {"change_in_formation_energy_meV": [-44, 0, 41], "mean_distance_from_Rh_to_its_8_nearest_Mo_Å": [2.734, 2.748, 2.761]}}, "biaxial_strain_on_(1 1 0)": {"strain_%": [-2.0, -1.0, 0.0, 1.0, 2.0], "stress_GPa": [-10.17, -4.84, 0.0, 4.36, 8.28], "volume_change_per_unit_strain": 1.09, "defect": {"change_in_formation_energy_meV": [-69, -32, 0, 29, 50], "mean_distance_from_Rh_to_its_8_nearest_Mo_Å": [2.727, 2.737, 2.748, 2.758, 2.769]}}, "uniaxial_stress_along_[1 0 0]": {"strain_%": [-1.0, 0.0, 1.0], "stress_GPa": [-4.2, 0.0, 4.0], "volume_change_per_unit_strain": 0.49, "defect": {"change_in_formation_energy_meV": [-19, 0, 9], "mean_distance_from_Rh_to_its_8_nearest_Mo_Å": [2.743, 2.748, 2.752]}}}, "run_times": ["PBEsol relaxation, in the DFT code (128 atoms): 101 s on 32 vCPUs (AMD EPYC).", "PBEsol relaxation and search for lower states of the perfect supercell, in the DFT code (128 atoms): 113 s on 32 vCPUs (AMD EPYC).", "PBEsol relaxation and search for lower states, in the DFT code (128 atoms): 1,222 s on 32 vCPUs (AMD EPYC).", "PBEsol relaxations and searches for lower states under strain of the perfect supercell, in the DFT code, 3 runs (128 atoms): 189 to 1,262 s each on 32 vCPUs (AMD EPYC).", "PBEsol relaxations and searches for lower states under strain, in the DFT code, 3 runs (128 atoms): 1,323 to 3,325 s each on 32 vCPUs (AMD EPYC).", "r²SCAN relaxation and search for lower states of the perfect supercell, in the DFT code (128 atoms): 97 s on 32 vCPUs (AMD EPYC).", "r²SCAN relaxation and search for lower states, in the DFT code (128 atoms): 729 s on 32 vCPUs (AMD EPYC).", "RPBE relaxation and search for lower states of the perfect supercell, in the DFT code (128 atoms): 63 s on 32 vCPUs (AMD EPYC).", "RPBE relaxation and search for lower states, in the DFT code (128 atoms): 310 s on 32 vCPUs (AMD EPYC)."]}